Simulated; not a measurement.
{"what": "Modifying a surface, as before an etch: added HF, on hydroxylated monoclinic ZrO₂(-111), with 4.5 bridging OH per nm²", "coverage": "4 HF molecules in the cell, which is 3.0 per nm², or 4/3 for each (1×1) cell of the unreconstructed face", "series": "The coverage changes, through 1, 2, 4, 6 and 8 in the cell.", "method": "Plane-wave PAW DFT in our DFT code, with a smooth cutoff centred on 570 eV, a Γ-centred 2×2 mesh, a dipole correction, and Gaussian smearing of 0.02 eV, extrapolated to zero. Slabs and gases were relaxed in r²SCAN+rVV10. RPBE, rev-vdW-DF2 and HSE06 are single points on the r²SCAN+rVV10 structures and lattice, and of those only rev-vdW-DF2 has dispersion. The cell keeps the untreated lattice, so a modified layer can be strained. Energies have no zero-point, thermal or spin–orbit terms, and none is a barrier. Each slab's energy had a search for lower electronic states, spin-polarised ones included (a lighter one in HSE06). Each gas is the lowest of a few shapes, in each functional's own lowest spin, which needn't be the measured ground state.", "starting_surface": "Zr₃₆H₁₂O₇₈, over 133.1 Å². The slab was cut from the bulk crystal, with 3 trilayers, of which the lowest is held. Water was split on it, at places that were sought with the learned potential PET-MAD and ranked in r²SCAN+rVV10. Its back has the same ending, which is held too. Every OH bridges two Zr, whereas half of those on the like face of HfO₂ are terminal, so the two differ in their sites as well as their cation.", "search": "Basin hopping with short anneals, on the learned potentials PET-MAD-XS and PET-MAD-S (1.6), which have no spin, tried 6,161 structures, with the added atoms on the surface, in its bonds and beneath it. From the lowest, 200 more were tried on another learned potential. The lowest structures on like materials and with other added elements were also tried here, first on a learned potential. The structure shown was missed by this coverage's own search, and made from the lowest on a material with other elements of the same groups. The surface's own atoms could move, but none was added or lost. A structure didn't count if a molecule had come off (but for a hydride that hydrogen bonds hold), if two like added atoms had bonded, if one lay among the held atoms, or if it stood over 6 Å above the starting top. DFT calculated 21 of them and relaxed 18, with PET-MAD-S choosing the optimiser's steps. The lowest in this cell needn't be the real surface's form, nor one that it can reach.", "known_errors": "This surface's values haven't been checked against measurements. On elemental metals, r²SCAN+rVV10 overbound 14 measured adatoms by a mean 12% of their bonds (0.41 eV), and RPBE erred by 5%. Against nine measured enthalpies of reactions among main-group gases, the bare electronic energies were off by a mean 2% (0.16 eV) in r²SCAN+rVV10, 8% in RPBE, 5% in rev-vdW-DF2 and 2% in HSE06. Against four of tungsten's fluorides, which also lack spin–orbit coupling, r²SCAN+rVV10 overbound by a mean 7% (0.9 eV). Removal energies haven't been checked against measurements, and aren't etch rates. They can jump by several eV between coverages, with how well the hole heals. Of about 1,600 whose remaining atoms another calculation also reached, a fifth were over 10% lower with the rest in its lowest known form. RPBE's removal energies can be far below the others'. In one test each on Si, TiN and HfO₂, relaxing the slabs in RPBE at its own volume raised them by 1, 5 and 19% (up to 0.65 eV), which closed under a fifth of that difference. A second search, twice as hard and from another seed, ended over 0.05 eV a cell above or below the first in 3 of 78 plain overlayers, and in 33 of 76 rebuilt layers. Those 33 differed by a median 3% of the mean reaction energy (0.04 eV), and four by over 10%. On the same structures and one k-point, VASP differed from our DFT code by a mean 0.7% in both 173 reaction energies (0.01 eV) and 100 removal energies (0.03 eV). Lower structures can still have been missed. A rebuilt layer's shift of levels depends on the structure that its search ended in, which all the methods share. In 76 such layers a second search moved it by a mean 22% (0.24 eV) in r²SCAN+rVV10, and by up to 2 eV, with a change of sign. It moved 78 plain overlayers' shifts by a mean 4%, and seven of those by 0.05 to 0.5 eV.", "lowest_structure_in_r²SCAN+rVV10": "Back bonds broken in the cell: 3 (3 of them to the starting surface's bridging OH, NHₓ or F). Added atoms that lie beneath a neighbour, other than H on N, O or a halogen: 0. Still whole: 0 of the 4 HF. Formed, and still on the surface: 3 H₂O (3 bonded to an atom of the surface).", "reaction_energies_eV (negative is downhill)": [{"reaction": "HF(g) → HF(surface, split or whole)", "mean_from_the_starting_surface": {"r²SCAN+rVV10": -1.82, "RPBE": -1.25, "rev-vdW-DF2": -1.64, "HSE06": -1.63}, "methods_on_its_sign": "they agree", "mean_from_2_to_4_in_the_cell": {"r²SCAN+rVV10": -1.81, "RPBE": -1.12, "rev-vdW-DF2": -1.6, "HSE06": -1.55}}], "taking_off_an_atom": {"about": "The energy to take one atom of the surface into the gas, alone or with ligands from within 5 Å. PET-MAD-S ranked up to 12 unlike atoms that have enough within that reach, mostly with only their own and the nearest others, and DFT relaxed what the easiest of those left behind. That had no further search, so each value is an upper bound on its reaction's energy in this cell. A lone atom was taken from a modified site. Bonds and moves are net changes, since a like atom can drop into the hole. Only these products were tried.", "from_this_surface": [{"leaves_as": "ZrF₄(g)", "its_unpaired_electrons_in_r²SCAN+rVV10": 0, "energy_eV": {"r²SCAN+rVV10": 7.69, "RPBE": 4.0, "rev-vdW-DF2": 6.65, "HSE06": 6.42}, "methods_on_the_sign": "they agree", "bonds_cut": {"Zr–O": 7, "Zr–F": 4}, "its_ligands": "It had none of its 4 ligands, and took 4 from other atoms.", "atoms_tried": 1, "largest_move_of_the_rest_Å": 3.19}, {"leaves_as": "H₂O(g)", "its_unpaired_electrons_in_r²SCAN+rVV10": 0, "energy_eV": {"r²SCAN+rVV10": 1.16, "RPBE": 0.46, "rev-vdW-DF2": 1.01, "HSE06": 0.84}, "methods_on_the_sign": "they agree", "bonds_cut": {"Zr–O": 1}, "its_ligands": "It had 2 of its 2 ligands already.", "atoms_tried": 12, "largest_move_of_the_rest_Å": 0.51}]}, "the_modified_layer": {"about": "All in r²SCAN+rVV10, as means over each group. For the surface's own atoms, two numbers are the values before and after the modification. Bonds are judged by distance. A back bond joins two of the starting surface's atoms, other than H and terminal groups, and counts as broken once it's 25% longer or another atom has gone into it. ICOHP (more negative for a stronger covalent bond, and not a bond energy) and the bond order ICOBI come from our DFT code's own, still provisional projection, and compare only between bonds of the same elements. Bader's charges are left out where their basins are in doubt. Löwdin's depend on the projection, and show only trends.", "added_atoms": [{"atoms": "4 F, bonded to 1 Zr", "height_over_those_Å": 1.94, "Bader_charge_e": -0.77, "Löwdin_charge_e": -0.53, "F–Zr": {"length_Å": 2.044, "range_Å": [2.01, 2.08], "ICOHP_eV": -4.78, "ICOBI": 0.56}}, {"atoms": "4 H, bonded to 1 O", "height_over_those_Å": 0.36, "Bader_charge_e": 0.65, "Löwdin_charge_e": 0.41, "H–O": {"length_Å": 0.984, "ICOHP_eV": -9.05, "ICOBI": 0.72}}], "lowest_and_highest_added_atom_over_the_starting_top_Å": [-0.39, 0.34], "mean_distance_to_the_nearest_like_added_atom_Å": {"H": 3.73, "F": 3.95}, "the_surface's_atoms": [{"atoms": "4 O, bonded to 1 H of the added atoms", "rise_Å": 0.37, "Bader_charge_e": [-1.27, -1.28], "change_of_Löwdin_charge_e": 0.08, "back_bonds_an_atom": {"before": 2.2, "kept": 1.5, "broken": 0.8}, "kept_back_bonds": {"to": "Zr", "length_Å": [2.164, 2.284], "ICOHP_eV": [-4.12, -2.92], "ICOBI": [0.565, 0.357]}}, {"atoms": "4 Zr, bonded to 1 F of the added atoms", "rise_Å": 0.1, "Bader_charge_e": [2.67, 2.72], "change_of_Löwdin_charge_e": 0.03, "back_bonds_an_atom": {"before": 6.5, "kept": 6.0, "broken": 0.5}, "kept_back_bonds": {"to": "O", "length_Å": [2.15, 2.175], "ICOHP_eV": [-4.25, -3.92], "ICOBI": [0.573, 0.505]}}], "broken_back_bonds_in_the_cell": 3}, "levels_eV": {"about": "The edges are the highest filled and lowest empty levels on the mesh, from the vacuum over the top face. The whole slab's are often states of its untreated back, so the upper half's take only levels with a third or more of their weight above about the starting slab's middle, and can jump by 1 eV or more as a level crosses that share. They are a thin slab's, which may be surface states, and aren't the bulk's ionisation energy or electron affinity.", "edges": {"r²SCAN+rVV10": {"before": {"whole_slab": [-6.5, -2.13], "upper_half": [-6.5, -2.13]}, "after": {"whole_slab": [-7.13, -2.75], "upper_half": [-7.13, -2.75]}}, "HSE06": {"before": {"whole_slab": [-7.2, -1.72], "upper_half": [-7.2, -1.72]}, "after": {"whole_slab": [-7.88, -2.4], "upper_half": [-7.88, -2.4]}}}, "rise_of_the_vacuum_level_over_the_held_atoms'_potential": {"r²SCAN+rVV10": 0.61, "RPBE": 0.59, "rev-vdW-DF2": 0.56, "HSE06": 0.67}}, "other_structures": {"others_that_r²SCAN+rVV10_relaxed_to_within_0.01_to_0.2_eV_a_cell": 4, "some_with_other_sites_or_bonds (which needn't be the next lowest)": [{"r²SCAN+rVV10_energy_above_this_one_eV_a_cell": 1.61, "added_atoms": "4 F bonded to 1 Zr; 4 H bonded to 1 O. Broken bonds of the surface's own: 0. New ones: 2."}]}, "structure": {"about": "Relaxed in r²SCAN+rVV10, in Cartesian Å, and without its 78 deepest atoms.", "cell": [[11.97, 0.0, 0.0], [-4.981, 11.115, 0.0], [0.0, 0.0, 30.0]], "added": ["F -1.20 10.84 12.77", "H -4.48 10.33 12.74", "F 10.08 3.49 12.72", "H 6.70 3.02 12.68", "F 5.82 10.86 12.53", "F 5.17 3.56 12.50", "H 1.35 4.07 12.35", "H 9.77 1.58 12.04"], "others": ["H -2.83 10.27 12.84", "H 8.34 3.11 12.83", "H 2.75 4.67 12.79", "H 1.14 9.81 12.59", "H 0.24 2.14 12.48", "O -3.65 9.90 12.44", "O 7.58 2.63 12.43", "O 1.89 4.90 12.41", "H 6.23 5.48 12.17", "O 0.49 2.70 11.74", "O 6.60 6.23 11.69", "O 1.20 10.14 11.69", "O 3.96 9.04 11.14", "O 3.26 1.77 11.10", "O -2.38 5.56 11.09", "O 9.67 1.60 11.08", "O 4.01 5.47 10.97", "O -1.61 8.99 10.89", "Zr -0.64 11.03 10.85", "Zr -1.28 3.72 10.79", "O 6.45 8.84 10.62", "Zr 5.05 7.28 10.61", "O 5.71 1.51 10.60", "O 0.95 7.57 10.58", "O 0.05 5.21 10.57", "Zr 5.25 10.60 10.57", "Zr 4.51 3.35 10.54", "Zr -1.12 7.05 10.39", "Zr 2.03 5.76 10.27", "Zr -3.59 9.45 10.25", "Zr 7.59 2.06 10.25", "O 0.23 0.17 10.24", "O 6.51 3.92 10.13", "Zr 2.16 9.18 10.06", "Zr 1.50 1.75 10.01", "Zr 7.82 5.48 10.01", "O 8.15 0.06 9.74", "O 2.46 3.78 9.70", "O -3.23 7.46 9.63", "O 8.95 3.62 9.53", "O -2.35 11.04 9.48", "O 3.24 7.35 9.41", "O 0.44 10.12 9.22", "O -0.24 2.77 9.21", "O 6.13 6.56 9.10", "O 5.21 10.28 8.48", "O 4.53 2.93 8.46", "O -1.07 6.70 8.43"]}, "run_times": ["r²SCAN+rVV10 relaxation of the starting surface in our DFT code, with other functionals' single points (126 atoms): 609 s on 16 vCPUs (AMD EPYC).", "r²SCAN+rVV10 relaxations of a gas in our DFT code, with other functionals' single points, 3 runs (2 to 5 atoms): 324 to 1,851 s each on 8 vCPUs (AMD EPYC, Intel Xeon).", "relaxations with the treatment undone, on the learned potential PET-MAD-S (1.6): 86 s on 16 vCPUs (Intel Xeon 6975P-C).", "HSE06 single points in our DFT code, from r²SCAN+rVV10's states (126 atoms): 54 s on one H200.", "basin hopping on the learned potentials PET-MAD-XS and PET-MAD-S (1.6), 2 runs (134 atoms): 1,635 to 2,030 s each on 16 vCPUs (AMD EPYC, Intel Xeon).", "random changes to structures, with no calculation: 7 s on 4 vCPUs (AMD EPYC).", "relaxations with a learned potential, and not DFT, 3 runs (134 atoms): 2 to 36 s each on one shared H100.", "r²SCAN+rVV10 relaxations of a coverage's candidates in our DFT code, with other functionals' single points, 2 runs (134 atoms): 1,267 to 2,571 s each on 16 vCPUs (AMD EPYC, Intel Xeon 6975P-C).", "r²SCAN+rVV10 relaxations of the surfaces that products leave behind, in our DFT code, with other functionals' single points (131 atoms): 2,448 s on 16 vCPUs (AMD EPYC 9755).", "HSE06 single points in our DFT code, from r²SCAN+rVV10's states (134 atoms): 125 s on one H100."]}